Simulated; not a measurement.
{"formula": "MnPt5", "space_group": "P-62m", "property": "orbital make-up of the electronic states", "method": {"name": "r²SCAN, with Löwdin's projections of the states", "program": "our DFT code", "known_error": "In our tests on 61 crystals, our DFT code and VASP agreed within 0.05 eV on a centre and 1 point on a share nine times in ten, but another choice of orbitals often changes a share by 10 to 60% of itself, and typically moves a centre by 0.1 eV, or by 0.3 for an early metal's d and 0.7 for a metal's p."}, "notes": ["Our DFT code projects the states on free atoms' orbitals, made orthogonal by Löwdin's method, and our own script averages over energy, so counts and shares are approximate.", "A shell's centre is the mean energy of the middle 80% of its filled states, over all its element's atoms, and its marks are the means around their 10% and 90% points. Its count includes its share of the bonds, so a formally empty shell has one too.", "Energies are from the Fermi level, and states are counted down to −12 eV. A shell may have gaps between its marks, so its centre is a mean and needn't be a level. Weight in a distant band can pull a mark far out, and the centre too.", "Densities of states are of both spins, and are converged to about 5%, except beside narrow peaks and in dips. Those at the Fermi level are averaged over about 0.1 eV, so beside a steep edge they take in its tail.", "The rest of the states lies in shells that aren't named, such as most elements' outer s, or in no orbital, as between the atoms. Most metals' empty p shells aren't projected on, so their neighbours' counts and shares take in part of that weight.", "These states are calculated without spin–orbit coupling, which would split Pt 5d.", "The remaining notes are on the crystal's structure and ground state.", "r²SCAN can give a metal moments that are too large, or that the real one lacks, and can choose the wrong order."], "caution": "The crystal's structure or ground state is in some doubt; see the notes after the results.", "structure": {"cell": {"a": 4.799, "c": 4.578}, "sites": [["Mn", "1a", 0, 0, 0], ["Pt", "2c", "1/3", "2/3", 0], ["Pt", "3g", 0.337, 0, 0.5]], "relaxed_in": "r²SCAN", "starting_structure": "a calculated one from the Alexandria database"}, "values": {"filled_shells": {"Mn 3d": {"electrons_per_atom": 5.4, "centre_eV": -2.83, "lower_mark_eV": -5.1, "upper_mark_eV": -0.9}, "Pt 5d": {"electrons_per_atom": 9.0, "centre_eV": -3.3, "lower_mark_eV": -5.9, "upper_mark_eV": -0.6}}, "states_at_the_fermi_level_per_eV_per_atom": 1.36, "mean_states_per_eV_per_atom_in_ranges_from_the_fermi_level": {"−1.5 to 0 eV": 1.3, "−0.3 to 0 eV": 1.47, "0 to 0.3 eV": 0.89, "0 to 1.5 eV": 0.48}, "shares_at_the_fermi_level_percent": {"Pt 5d": 90, "Mn 3d": 4, "the rest": 6}, "states_at_the_fermi_level_per_eV_per_atom_of_its_element": {"Mn 3d": 0.32, "Pt 5d": 1.47}}, "ground_state": {"method": "r²SCAN", "program": "our DFT code", "energy_above_hull_meV_per_atom": 101, "magnetic_order": "antiferromagnetic"}, "notes_on_the_results": {"notes": ["Within 1.5 eV of the Fermi level the density of states, per eV and atom and averaged over about 0.1 eV, is highest (1.54) at −0.45 eV. Within 1.5 eV of the Fermi level it is lowest (0.36) at +0.70 eV.", "The remaining notes are on the crystal's structure and ground state.", "The crystal lies 101 meV per atom above another structure of this formula, one from Alexandria in space group Cmmm.", "In its magnetic order, a distortion strains the crystal by up to 0.3%, which is averaged out in the structure that is given."]}, "run_times": {"this_property": ["Our DFT code, r²SCAN single point with density of states (12 atoms, 320 k-points, 1,568-point k-mesh for the density of states, spin-polarised): 89 s on 16 vCPUs (AMD EPYC)."]}}